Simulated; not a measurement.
{"material": "P6₃/mmc Hf₃Al₃C₅(0001) on Pnma NiSi(111)", "family": "joints between two conductors", "design": {"substrate": "NiSi", "film": "Hf3Al3C5", "fit": 1}, "method": "One abrupt interface between two stoichiometric slabs in vacuum, at 0 K, with the film strained to the substrate. Indices are on the axes of each space group's standard setting. Each crystal was relaxed beforehand in r²SCAN+rVV10 in VASP. The learned potential PET-MAD ranked its faces and endings, and with D3 chose the arrangement, and but for magnetic metals and some other magnets set the film's thinning and inner displacements and each slab's far face, which DFT holds as they are. r²SCAN+rVV10 in our DFT code (PAW, 480 eV, dipole correction) relaxed up to 6 Å on each side of the interface, and the same atoms of each slab alone, for up to three pairs of endings. The values are those of the pair with the highest work of separation less the cost of its two cuts, which is the potential's less what the bare slabs gain in DFT.", "check_against_measurements": {"summary": "The works were compared with published values for 30 pairs. The 6 pairs of solid elements, whose values rest on estimated surface energies, were 0.27 J/m² off (root mean square), but the 24 of a metal on a carbide, nitride or boride, mostly measured as liquid drops and then raised by 28% (the median by which the solid metals' calculated surface energies exceed their liquids' measured surface tensions), were 1.3 J/m² too high on average, and their differences hardly beat predicting none (1.15 against 1.26 J/m²). The work functions of 41 faces, nearly all of elements, were 0.31 eV off, and 0.11 eV too low on average. Works between other compounds, and the distance, are unchecked. About a fifth of the library was added after this comparison: most of its magnets, ordered alloys and semimetals, every crystal of over 24 atoms, and those with Pr, Nd or a noble gas.", "properties": {"work of separation": {"bar": "missed, with an error in a change of 1.18 J/m², against a bar of 0.45 and 1.44 for predicting no change", "least_change_taken_as_resolved": "1.45 J/m²"}, "contact potential": {"bar": "missed, with an error in a change of 0.41 eV, against a bar of 0.30 and 0.82 for predicting no change", "least_change_taken_as_resolved": "0.45 eV"}}}, "warnings": ["Nothing tests how far the two crystals would react in time, or whether this interface could be grown. Other faces, endings or oxygen contents can give very different values."], "caution": "Some of these results are doubtful; see the notes after them.", "substrate": {"formula": "NiSi", "space_group": "Pnma", "lattice_lengths_A": [5.109, 3.329, 5.567], "face": "(111)", "cells_in_the_ending": 1, "outer_planes_before_relaxing": "Ni₂, NiSi at 1.1 Å, NiSi₂ at 1.4 Å, Si at 1.8 Å", "on_the_relaxed_bare_face": "each element's outermost atom lies at a depth of 0.0 Å for Ni and 0.7 Å for Si", "bare_work_function_eV": 4.52}, "film": {"formula": "Hf3Al3C5", "space_group": "P6_3/mmc", "lattice_lengths_A": [3.312, 3.312, 27.327], "face": "(0001)", "cells_in_the_ending": 1, "outer_planes_before_relaxing": "Al, C at 0.7 Å, Hf at 2.2 Å", "on_the_relaxed_bare_face": "each element's outermost atom lies at a depth of 0.0 Å for Al, 0.6 Å for C and 2.2 Å for Hf", "note": "The lattice lengths are the unstrained crystal's, and the bare levels the strained film's.", "bare_work_function_eV": 3.3}, "fit": "8 cells of Hf₃Al₃C₅(0001) on 2 of NiSi(111), with [11-20] along [01-1], in 75.9 Å² and 168 atoms; the film is strained by +2.2% and −2.2% in the plane and +0.1% along its normal", "values": {"work_of_separation_J_per_m2": 3.54, "shortest_distance_across_A": 2.14, "contact_potential_eV": -1.22}, "standard_errors": {}, "definitions": {"work_of_separation_J_per_m2": "The energy to part the interface into two relaxed slabs, with the film still strained.", "shortest_distance_across_A": "The shortest distance between an atom of the substrate and one of the film.", "contact_potential_eV": "The film's work function less the substrate's, on the bare faces that join."}, "search": ["the learned potential PET-MAD, with D3's dispersion, relaxed 96 placings of 6 pairs of endings, and has a work of separation of 3.81 J/m² for this one", "NiSi ends, before relaxing and in one cell of its face, in Ni₂, NiSi at 1.1 Å, NiSi₂ at 1.4 Å, Si at 1.8 Å", "Hf₃Al₃C₅ ends, before relaxing and in one cell of its face, in Al, C at 0.7 Å, Hf at 2.2 Å"], "other_endings": ["in the same DFT with NiSi ending in Ni, NiSi at 0.8 Å, NiSi₂ at 1.2 Å, Si at 1.5 Å (the cut goes through a plane of Ni₂, and leaves it partly filled, with Ni), which ranks 0.40 J/m² behind: contact potential −1.48 eV and work of separation 3.03 J/m², with a bare work function of 4.77 eV for NiSi and C–Ni nearest across (its joined cell's furthest atom, of Ni, moved 0.58 Å)", "in the same DFT with NiSi ending in NiSi, NiSi₂ at 0.4 Å, Si at 0.8 Å, Ni₂ at 1.6 Å, which ranks 0.80 J/m² behind: contact potential −1.54 eV and work of separation 2.74 J/m², with a bare work function of 4.84 eV for NiSi and Al–Ni nearest across (its joined cell's furthest atom, of Ni, moved 0.39 Å)"], "bonding": "shortest distance across 2.14 Å (C–Ni, the film's atom first); contacts within 1.17 times their covalent radii and 0.7 Å of both atoms' shortest: C–Ni 4.0 per nm² at 2.14–2.20 Å, Al–Ni 18.4 per nm² at 2.25–2.78 Å, Al–Si 2.6 per nm² at 2.63–2.71 Å", "structure": {"cell_A": [[-1.817, 6.226, 0.0], [-10.378, -6.226, 0.0], [0.0, 0.0, 38.4]], "symbols": "Si Ni Si Si Ni Si Ni Ni Si Ni Si Si Ni Si Ni Ni Si Ni Si Si Ni Si Ni Ni Si Ni Si Si Ni Si Ni Ni Si Ni Si Si Ni Si Ni Ni Si Ni Si Si Ni Si Ni Ni Si Ni Si Si Ni Si Ni Ni Si Ni Si Si Ni Si Ni Ni Si Ni Si Si Ni Si Ni Ni Si Ni Si Si Ni Si Ni Ni Al C Al C Hf C Hf C Hf C Al Al C Al C Hf C Hf C Hf C Al Al C Al C Hf C Hf C Hf C Al Al C Al C Hf C Hf C Hf C Al Al C Al C Hf C Hf C Hf C Al Al C Al C Hf C Hf C Hf C Al Al C Al C Hf C Hf C Hf C Al Al C Al C Hf C Hf C Hf C Al", "substrate_atoms": 80, "positions_from_the_learned_potential_A": [[-3.02, 2.71, 6.85], [-1.38, 1.14, 7.04], [-2.98, -0.51, 7.01], [-5.32, 0.24, 7.03], [-2.57, 4.87, 7.29], [-5.01, -2.79, 7.42], [-4.67, 3.71, 8.15], [-3.71, 1.23, 8.47], [-1.45, 1.58, 9.22], [-5.86, 0.02, 9.39], [-2.97, 4.47, 9.53], [-3.6, -0.77, 9.57], [-5.0, -2.51, 9.78], [-5.11, 2.19, 9.93], [-2.88, 2.49, 10.7], [-1.91, 0.01, 10.94], [-5.76, 0.31, 11.67], [-4.05, -1.22, 11.88], [-1.18, 3.25, 12.02], [-3.62, 4.25, 12.08], [-5.03, 2.49, 12.22], [-3.32, 0.96, 12.43], [-1.07, 1.27, 13.16], [-1.92, 5.0, 13.38], [-3.97, -0.97, 14.17], [-4.07, 3.75, 14.37], [-5.46, 1.95, 14.52], [-1.85, 3.03, 14.58], [-3.22, 1.25, 14.73], [-1.56, -0.3, 14.81], [-5.33, -0.04, 15.72], [-4.39, -2.54, 15.94], [-3.98, 4.29, 16.64], [-2.27, 2.81, 16.95], [-3.77, 1.16, 17.04], [-6.24, 1.65, 17.02], [-1.6, 0.27, 17.03], [-1.57, 4.98, 17.32], [-3.74, -0.87, 17.86], [-4.79, 2.9, 18.19], [-7.3, -3.52, 6.85], [-7.48, 1.14, 7.04], [-9.07, -0.51, 7.01], [-11.41, 0.24, 7.03], [-6.85, -1.36, 7.29], [-11.11, -2.79, 7.42], [-8.95, -2.52, 8.15], [-9.81, 1.23, 8.47], [-7.55, 1.58, 9.22], [-11.95, 0.02, 9.39], [-7.25, -1.76, 9.53], [-9.7, -0.77, 9.57], [-11.1, -2.51, 9.78], [-9.39, -4.03, 9.93], [-7.16, -3.74, 10.7], [-8.01, 0.01, 10.94], [-10.04, -5.92, 11.67], [-10.15, -1.22, 11.88], [-5.46, -2.98, 12.02], [-7.9, -1.98, 12.08], [-9.31, -3.74, 12.22], [-9.42, 0.96, 12.43], [-7.17, 1.25, 13.16], [-6.2, -1.24, 13.43], [-10.06, -0.89, 14.12], [-8.34, -2.43, 14.36], [-9.78, -4.11, 14.5], [-6.1, -3.24, 14.61], [-9.34, 1.24, 14.71], [-7.59, -0.28, 14.93], [-11.55, 0.11, 15.5], [-10.56, -2.34, 15.85], [-8.24, -2.36, 16.66], [-6.54, -3.86, 16.91], [-9.78, 0.48, 16.95], [-10.45, -4.35, 17.0], [-7.57, -0.16, 17.2], [-5.86, -1.64, 17.4], [-9.7, -1.55, 18.14], [-8.63, -4.04, 18.23], [-1.61, 2.22, 31.55], [-11.47, -2.17, 31.33], [-11.49, -2.18, 29.37], [-1.59, 2.23, 28.47], [-10.07, -3.47, 27.08], [-11.48, -2.18, 25.79], [-1.59, 2.23, 24.46], [-10.09, -3.47, 23.08], [-11.52, -2.17, 21.87], [-1.62, 2.21, 20.41], [-10.25, -3.44, 19.65], [-8.71, -4.78, 31.55], [-8.2, -2.95, 31.33], [-8.21, -2.96, 29.37], [-8.7, -4.77, 28.47], [-8.62, 1.98, 27.08], [-8.21, -2.96, 25.79], [-8.69, -4.77, 24.44], [-8.64, 1.97, 23.09], [-8.2, -2.97, 21.79], [-8.66, -4.7, 20.29], [-8.44, 1.99, 19.47], [-2.52, 5.34, 31.55], [-10.56, -5.28, 31.33], [-10.58, -5.29, 29.37], [-2.5, 5.34, 28.47], [-10.98, -0.35, 27.08], [-10.57, -5.29, 25.79], [-2.5, 5.34, 24.46], [-10.99, -0.35, 23.08], [-10.63, -5.3, 21.86], [-2.5, 5.34, 20.42], [-11.07, -0.27, 19.59], [-9.62, -1.67, 31.55], [-9.11, 0.17, 31.33], [-9.12, 0.16, 29.37], [-9.6, -1.66, 28.47], [-7.71, -1.13, 27.08], [-9.11, 0.16, 25.79], [-9.6, -1.66, 24.44], [-7.73, -1.14, 23.08], [-9.11, 0.16, 21.8], [-9.61, -1.6, 20.31], [-7.65, -1.13, 19.52], [-6.35, -2.45, 31.55], [-5.83, -0.61, 31.33], [-5.84, -0.62, 29.37], [-6.33, -2.44, 28.47], [-4.43, -1.91, 27.08], [-5.84, -0.62, 25.79], [-6.33, -2.44, 24.46], [-4.44, -1.93, 23.09], [-5.87, -0.65, 21.87], [-6.32, -2.45, 20.44], [-4.49, -2.01, 19.68], [-7.25, 0.67, 31.55], [-6.74, 2.5, 31.33], [-6.75, 2.49, 29.37], [-7.24, 0.67, 28.47], [-5.34, 1.2, 27.08], [-6.75, 2.49, 25.79], [-7.24, 0.67, 24.46], [-5.35, 1.18, 23.09], [-6.77, 2.45, 21.86], [-7.2, 0.66, 20.41], [-5.36, 1.07, 19.56], [-3.98, -0.11, 31.55], [-3.46, 1.72, 31.33], [-3.48, 1.71, 29.37], [-3.96, -0.1, 28.47], [-2.06, 0.42, 27.08], [-3.47, 1.71, 25.79], [-3.95, -0.11, 24.44], [-2.08, 0.41, 23.09], [-3.47, 1.69, 21.79], [-3.92, -0.15, 20.32], [-2.02, 0.39, 19.47], [-4.89, 3.0, 31.55], [-2.55, -1.39, 31.33], [-2.57, -1.4, 29.37], [-4.87, 3.01, 28.47], [-2.97, 3.54, 27.08], [-2.56, -1.4, 25.79], [-4.86, 3.0, 24.44], [-2.99, 3.51, 23.09], [-2.55, -1.42, 21.81], [-4.81, 2.96, 20.33], [-2.87, 3.53, 19.5]], "relaxed_positions_A": [[-3.02, 2.71, 6.85], [-1.38, 1.14, 7.04], [-2.98, -0.51, 7.01], [-5.32, 0.24, 7.03], [-2.57, 4.87, 7.29], [-5.01, -2.79, 7.42], [-4.67, 3.71, 8.15], [-3.71, 1.23, 8.47], [-1.45, 1.58, 9.22], [-5.86, 0.02, 9.39], [-2.97, 4.47, 9.53], [-3.6, -0.77, 9.57], [-5.0, -2.51, 9.78], [-5.11, 2.19, 9.93], [-2.88, 2.49, 10.7], [-1.91, 0.01, 10.94], [-5.76, 0.31, 11.67], [-4.05, -1.22, 11.88], [-1.18, 3.25, 12.02], [-3.62, 4.25, 12.08], [-5.03, 2.49, 12.22], [-3.32, 0.96, 12.43], [-1.07, 1.28, 13.15], [-1.92, 5.01, 13.37], [-3.96, -0.95, 14.18], [-4.06, 3.76, 14.38], [-5.45, 1.97, 14.54], [-1.82, 3.04, 14.59], [-3.2, 1.27, 14.73], [-1.53, -0.28, 14.83], [-5.32, -0.03, 15.75], [-4.39, -2.52, 15.96], [-3.97, 4.29, 16.65], [-2.25, 2.8, 16.94], [-3.75, 1.15, 17.04], [-6.22, 1.67, 17.07], [-1.56, 0.24, 17.06], [-1.54, 4.95, 17.36], [-3.74, -0.88, 17.85], [-4.74, 2.88, 18.22], [-7.3, -3.52, 6.85], [-7.48, 1.14, 7.04], [-9.07, -0.51, 7.01], [-11.41, 0.24, 7.03], [-6.85, -1.36, 7.29], [-11.11, -2.79, 7.42], [-8.95, -2.52, 8.15], [-9.81, 1.23, 8.47], [-7.55, 1.58, 9.22], [-11.95, 0.02, 9.39], [-7.25, -1.76, 9.53], [-9.7, -0.77, 9.57], [-11.1, -2.51, 9.78], [-9.39, -4.03, 9.93], [-7.16, -3.74, 10.7], [-8.01, 0.01, 10.94], [-10.04, -5.92, 11.67], [-10.15, -1.22, 11.88], [-5.46, -2.98, 12.02], [-7.9, -1.98, 12.08], [-9.31, -3.74, 12.22], [-9.42, 0.96, 12.43], [-7.17, 1.25, 13.17], [-6.18, -1.25, 13.43], [-10.04, -0.92, 14.14], [-8.32, -2.47, 14.36], [-9.76, -4.16, 14.5], [-6.08, -3.25, 14.61], [-9.3, 1.21, 14.73], [-7.58, -0.31, 14.93], [-11.51, 0.06, 15.53], [-10.52, -2.39, 15.89], [-8.23, -2.34, 16.68], [-6.53, -3.82, 16.94], [-9.77, 0.49, 16.98], [-10.41, -4.4, 17.03], [-7.58, -0.14, 17.18], [-5.87, -1.6, 17.43], [-9.68, -1.52, 18.18], [-8.61, -4.03, 18.25], [-1.6, 2.23, 31.61], [-11.47, -2.16, 31.39], [-11.48, -2.17, 29.43], [-1.59, 2.24, 28.52], [-10.07, -3.46, 27.13], [-11.48, -2.17, 25.84], [-1.58, 2.24, 24.51], [-10.07, -3.46, 23.14], [-11.5, -2.16, 21.92], [-1.59, 2.21, 20.44], [-10.22, -3.43, 19.7], [-8.71, -4.78, 31.61], [-8.19, -2.94, 31.39], [-8.2, -2.95, 29.43], [-8.69, -4.77, 28.52], [-8.61, 1.99, 27.13], [-8.2, -2.95, 25.84], [-8.68, -4.76, 24.49], [-8.62, 1.98, 23.14], [-8.19, -2.96, 21.85], [-8.65, -4.69, 20.34], [-8.45, 2.0, 19.52], [-2.51, 5.34, 31.61], [-10.56, -5.28, 31.39], [-10.57, -5.29, 29.43], [-2.5, 5.35, 28.52], [-10.98, -0.35, 27.13], [-10.57, -5.29, 25.84], [-2.49, 5.35, 24.52], [-10.98, -0.35, 23.13], [-10.6, -5.29, 21.91], [-2.48, 5.34, 20.45], [-11.06, -0.27, 19.64], [-9.62, -1.66, 31.61], [-9.1, 0.17, 31.39], [-9.11, 0.16, 29.43], [-9.6, -1.66, 28.52], [-7.7, -1.13, 27.13], [-9.11, 0.16, 25.84], [-9.59, -1.65, 24.49], [-7.71, -1.13, 23.13], [-9.1, 0.17, 21.85], [-9.6, -1.59, 20.33], [-7.62, -1.1, 19.55], [-6.34, -2.44, 31.61], [-5.82, -0.61, 31.39], [-5.84, -0.62, 29.43], [-6.32, -2.43, 28.52], [-4.43, -1.91, 27.13], [-5.83, -0.62, 25.84], [-6.32, -2.44, 24.51], [-4.42, -1.92, 23.14], [-5.86, -0.64, 21.92], [-6.3, -2.43, 20.47], [-4.46, -1.99, 19.71], [-7.25, 0.67, 31.61], [-6.73, 2.51, 31.39], [-6.75, 2.5, 29.43], [-7.23, 0.68, 28.52], [-5.33, 1.21, 27.13], [-6.74, 2.5, 25.84], [-7.23, 0.68, 24.51], [-5.33, 1.2, 23.14], [-6.75, 2.47, 21.92], [-7.19, 0.68, 20.45], [-5.34, 1.11, 19.63], [-3.97, -0.11, 31.61], [-3.46, 1.73, 31.39], [-3.47, 1.72, 29.43], [-3.96, -0.1, 28.52], [-2.06, 0.43, 27.13], [-3.47, 1.72, 25.84], [-3.94, -0.1, 24.5], [-2.07, 0.42, 23.13], [-3.45, 1.71, 21.85], [-3.9, -0.13, 20.35], [-2.01, 0.39, 19.5], [-4.88, 3.01, 31.61], [-2.55, -1.38, 31.39], [-2.56, -1.39, 29.43], [-4.86, 3.01, 28.52], [-2.97, 3.54, 27.13], [-2.56, -1.4, 25.84], [-4.85, 3.01, 24.5], [-2.98, 3.53, 23.14], [-2.54, -1.4, 21.87], [-4.8, 2.98, 20.36], [-2.86, 3.54, 19.55]], "largest_force_eV_per_A": 0.017}, "notes_on_the_results": {"warnings": ["Hf₃Al₃C₅ has few states at its Fermi level, which its faces, strain or doping can therefore move, and it's calculated without spin–orbit coupling."]}, "run_times": ["structure search with the learned potential PET-MAD and D3 (168 atoms): 430 s on 16 vCPUs (Intel Xeon).", "r²SCAN+rVV10 relaxation of a slab in our DFT code, 7 runs (80 to 168 atoms): 283 to 920 s each on 16 vCPUs (AMD EPYC, Intel Xeon).", "r²SCAN+rVV10 single point of a slab in our DFT code, 3 runs (168 atoms): 702 to 1,083 s each on 60 vCPUs (Intel Xeon).", "r²SCAN+rVV10 single point of a slab in our DFT code, 4 runs (80 to 88 atoms): 258 to 354 s each on 16 vCPUs (AMD EPYC, Intel Xeon)."]}